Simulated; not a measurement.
{"formula": "V2RhIr9", "space_group": "P4/mmm", "property": "plasma frequency and Fermi velocity", "method": {"name": "r²SCAN", "program": "The DFT code and BoltzTraP2 26.3.1", "known_error": "In our tests on 28 metals, its plasma frequencies missed the measured ones by 13% in the median and were mostly too high, most of all in the magnets Fe and FeSn, at 1.7 and 2.6 times the measured."}, "notes": ["BoltzTraP2 interpolated the bands from 14700 irreducible k-points. The sums over the Fermi surface are at 300 K, without spin–orbit coupling. The plasma frequency is Drude's, unscreened. All electrons are taken to have one mean free path λ, which isn't calculated. Correlations that make electrons heavier are left out."], "structure": {"cell": {"a": 3.818, "c": 11.455}, "sites": [["V", "2g", 0, 0, 0.3316], ["Rh", "1a", 0, 0, 0], ["Ir", "1c", 0.5, 0.5, 0], ["Ir", "2e", 0, 0.5, 0.5], ["Ir", "2h", 0.5, 0.5, 0.3349], ["Ir", "4i", 0, 0.5, 0.1705]], "relaxed_in": "r²SCAN", "starting_structure": "a calculated one from the Alexandria database"}, "values": {"plasma_frequency_eV": 5.13, "rms_fermi_velocity_1e5_m_per_s": 4.27, "resistivity_times_mean_free_path_1e-16_ohm_m2": 8.99, "lowest_plasma_frequency_eV": 4.0, "highest_plasma_frequency_eV": 5.6, "resistivity_times_mean_free_path_along_best_axis_1e-16_ohm_m2": 7.64, "resistivity_times_mean_free_path_along_worst_axis_1e-16_ohm_m2": 13.9}, "ground_state": {"method": "r²SCAN", "program": "dft", "energy_above_hull_meV_per_atom": 25, "magnetic_order": "none"}, "notes_on_the_results": {"notes": ["The plasma frequency is 5.60 eV in the ab plane and 4.00 along c, with a root mean square of 5.13. On their own k-mesh, these sums have 0.77 states per eV and atom at the Fermi level.", "The resistivity times λ is 7.64 × 10⁻¹⁶ Ω m² in the ab plane and 13.9 along c, with a harmonic mean of 8.99."]}, "run_times": {"this_property": ["r²SCAN single point with band energies (12 atoms, 256 k-points, bands at 56 k-points): 29 s on 4 vCPUs (Intel Xeon).", "r²SCAN single point with band energies, 35 runs (12 atoms, 256 k-points): from 11 s (bands at 126 k-points) to 58 s (bands at 888 k-points) on 16 vCPUs, summing to 17 min.", "BoltzTraP2, band interpolation and Boltzmann transport, 5 runs (12 atoms, 16 bands): from 6 s (126 irreducible k-points) to 51 s (1,944 irreducible k-points) on 4 vCPUs (AMD EPYC), summing to 85 s.", "BoltzTraP2, band interpolation and Boltzmann transport, 2 runs (12 atoms, 16 bands): 2.3 min (5,325 irreducible k-points) and 20 min (14,700 irreducible k-points) on 32 vCPUs (Intel Xeon).", "Together these used 16 vCPU-hours."]}}